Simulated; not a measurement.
{"formula": "KIO4", "space_group": "I4_1/a", "property": "formation and cohesive energy", "units": {"formation energy": "eV per atom", "cohesive energy": "eV per atom"}, "notes": ["These energies are for 0 K, without zero-point motion, and without spin–orbit coupling unless their method names it.", "The starting structure is a calculated one from the Materials Project, with 12 atoms in the primitive cell.", "A method without structure_from relaxed the crystal itself. Its time sums all of its runs on this crystal, with any search of magnetic orders. A method with structure_from starts from that ground state, whose runs its time leaves out, and so does one with relaxed_again_from, which then relaxes the crystal by its own method. Runs on elements and free atoms, which many crystals share, are mostly left out too. Machines differ, so like runs' times can differ severalfold. K-points are counted before symmetry."], "calculated": {"the local density approximation": [{"method": "LDA", "program": "dft", "notes": ["Its PAW files were made for PBE, and in tests two programs' LDA formation energies typically differed by 0.01 eV per atom, and by 0.02 in oxides."], "values": {"formation energy": -0.926}, "vCPU_hours": 0.061, "longest_run": "LDA relaxation (12 atoms, 4×4×4 k-mesh, 7 steps): 27 s on 4 vCPUs (Intel Xeon)"}], "GGAs": [{"method": "BLYP", "program": "dft", "values": {"formation energy": -0.623}, "vCPU_hours": 0.092, "longest_run": "BLYP relaxation (12 atoms, 4×4×4 k-mesh, 10 steps): 47 s on 4 vCPUs (Intel Xeon)"}, {"method": "PBE", "program": "dft", "values": {"formation energy": -0.676}, "vCPU_hours": 0.082, "longest_run": "PBE relaxation (12 atoms, 4×4×4 k-mesh, 9 steps): 37 s on 4 vCPUs (Intel Xeon)"}, {"method": "PBEsol", "program": "dft", "values": {"formation energy": -0.736}, "vCPU_hours": 0.066, "longest_run": "PBEsol relaxation (12 atoms, 4×4×4 k-mesh, 5 steps): 23 s on 4 vCPUs (Intel Xeon)"}, {"method": "revPBE", "program": "dft", "values": {"formation energy": -0.569}, "vCPU_hours": 0.11, "longest_run": "revPBE relaxation (12 atoms, 4×4×4 k-mesh, 11 steps): 53 s on 4 vCPUs (Intel Xeon)"}, {"method": "RPBE", "program": "dft", "values": {"formation energy": -0.574}, "vCPU_hours": 0.1, "longest_run": "RPBE relaxation (12 atoms, 4×4×4 k-mesh, 12 steps): 56 s on 4 vCPUs (Intel Xeon)"}], "GGAs with dispersion forces": [{"method": "PBE+D3", "program": "dft", "values": {"formation energy": -0.748}, "vCPU_hours": 0.066, "longest_run": "PBE+D3 relaxation (12 atoms, 4×4×4 k-mesh, 5 steps): 21 s on 4 vCPUs (Intel Xeon)"}, {"method": "revPBE+D3", "program": "dft", "values": {"formation energy": -0.702}, "vCPU_hours": 0.076, "longest_run": "revPBE+D3 relaxation (12 atoms, 4×4×4 k-mesh, 7 steps): 31 s on 4 vCPUs (Intel Xeon)"}], "meta-GGAs": [{"method": "r²SCAN", "program": "dft", "values": {"formation energy": -0.755, "cohesive energy": 3.0}, "vCPU_hours": 0.12, "longest_run": "r²SCAN relaxation (12 atoms, 4×4×4 k-mesh, 6 steps): 40 s on 4 vCPUs (Intel Xeon)"}, {"method": "r²SCAN+D3", "program": "dft", "values": {"formation energy": -0.794}, "vCPU_hours": 0.094, "longest_run": "r²SCAN+D3 single point (12 atoms, 4×4×4 k-mesh, spin-polarised): 29 s on 4 vCPUs (Intel Xeon)"}, {"method": "r²SCAN+D4", "program": "dft", "values": {"formation energy": -0.788}, "vCPU_hours": 0.11, "longest_run": "r²SCAN+D4 relaxation (12 atoms, 4×4×4 k-mesh, 6 steps): 40 s on 4 vCPUs (Intel Xeon)"}, {"method": "r²SCAN+rVV10", "program": "dft", "values": {"formation energy": -0.807, "cohesive energy": 3.1}, "vCPU_hours": 0.22, "longest_run": "r²SCAN+rVV10 single point (12 atoms, 4×4×4 k-mesh, spin-polarised): 46 s on 4 vCPUs (Intel Xeon)"}, {"method": "r²SCAN+rVV10, corrected for spin–orbit coupling", "program": "dft", "structure_from": "r²SCAN+rVV10", "spin_orbit_shift_from": {"formation energy": "r²SCAN+rVV10+SOC"}, "values": {"formation energy": -0.794}, "vCPU_hours": 0.1, "longest_run": "r²SCAN+rVV10+SOC single point with band energies (12 atoms, 32 k-points, bands at 10 k-points): 23 s on 16 vCPUs (Intel Xeon)"}, {"method": "r²SCAN, corrected for spin–orbit coupling", "program": "dft", "structure_from": "r²SCAN", "spin_orbit_shift_from": {"formation energy": "r²SCAN+SOC"}, "values": {"formation energy": -0.742}, "vCPU_hours": 0.044, "longest_run": "r²SCAN+SOC single point with band energies (12 atoms, 32 k-points, bands at 11 k-points): 10 s on 16 vCPUs (AMD EPYC)"}], "hybrid functionals": [{"method": "B3LYP", "program": "dft", "values": {"formation energy": -0.617}, "vCPU_hours": 0.37, "longest_run": "r²SCAN relaxation (12 atoms, 4×4×4 k-mesh, 6 steps): 40 s on 4 vCPUs (Intel Xeon)"}, {"method": "HSE06", "program": "dft", "values": {"formation energy": -0.62}, "vCPU_hours": 0.57, "longest_run": "HSE06 relaxation (12 atoms, 16 k-points, 5 steps): 63 s on 16 vCPUs (AMD EPYC)"}, {"method": "HSE06+D3", "program": "dft", "values": {"formation energy": -0.7}, "vCPU_hours": 0.81, "longest_run": "HSE06+D3 relaxation (12 atoms, 16 k-points, 4 steps): 1.9 min on 16 vCPUs (AMD EPYC)"}, {"method": "HSEsol", "program": "dft", "values": {"formation energy": -0.674}, "vCPU_hours": 0.56, "longest_run": "HSEsol relaxation (12 atoms, 16 k-points, 5 steps): 78 s on 16 vCPUs (AMD EPYC)"}, {"method": "PBE0", "program": "dft", "values": {"formation energy": -0.626}, "vCPU_hours": 0.53, "longest_run": "PBE0 single point with band energies (12 atoms, 32 k-points, bands at 1 k-point): 50 s on 16 vCPUs (Intel Xeon)"}, {"method": "r²SCAN0", "program": "dft", "values": {"formation energy": -0.673}, "vCPU_hours": 0.53, "longest_run": "r²SCAN0 relaxation (12 atoms, 16 k-points, 5 steps): 69 s on 16 vCPUs (AMD EPYC)"}, {"method": "r²SCANh", "program": "dft", "values": {"formation energy": -0.721}, "vCPU_hours": 0.37, "longest_run": "r²SCANh relaxation (12 atoms, 16 k-points, 5 steps): 41 s on 16 vCPUs (AMD EPYC)"}, {"method": "HSE06, corrected for spin–orbit coupling", "program": "dft", "structure_from": "HSE06", "spin_orbit_shift_from": {"formation energy": "r²SCAN+SOC"}, "values": {"formation energy": -0.607}, "vCPU_hours": 0.25, "longest_run": "HSE06+SOC single point with band energies (12 atoms, 16 k-points, bands at 1 k-point): 47 s on 16 vCPUs (AMD EPYC)"}]}}